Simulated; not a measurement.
{"formula": "Cu3Al", "space_group": "Pmmm", "property": "relaxed structure and formation energy", "method": {"name": "r²SCAN", "program": "dft", "known_error": "On alloys and other crystals with few anions or none in our tests, it missed measured formation enthalpies by 0.05 eV per atom and volumes by 1.5% on average. Its competing phases and elements may have used any of our builds. Put on one zero, their energies agreed within 0.13 meV per atom in nine of ten, but about one magnetic run in fifty ended in another state."}, "notes": ["A learned potential took the relaxation's first steps, and DFT finished it. No distortion of lower symmetry was looked for, except any that an order of spins or orbitals brings, so the crystal may be unstable against one.", "The hull is built from a list of measured and predicted phases of these elements, in the same method. Most of those were relaxed by a learned potential and then loosely by DFT, which in a few left the potential's cell as it was.", "In our tests the cohesive energies of 22 transition metals missed by 0.4 eV per atom on average, and a compound carries its elements' errors in proportion.", "The states at the Fermi level are averaged over about 0.1 eV.", "A label such as Cu1 counts that element's sites, in the structure's order.", "The formation energy is relative to fcc Cu and fcc Al."], "caution": "Some of these results are doubtful; see the notes after them.", "values": {"formation_energy_eV_per_atom": -0.147, "energy_above_hull_meV_per_atom": 52, "cohesive_energy_eV_per_atom": 3.97, "band_gap_eV": 0.0, "states_at_fermi_level_per_eV_per_atom": 0.27, "unenhanced_sommerfeld_coefficient_mJ_per_K2_per_mol_of_atoms": 0.64, "density_g_per_cm3": 7.44, "volume_Å3_per_atom": 12.14, "magnetic_order": "none", "dimensions_of_bonding": 3, "is_polar": false, "nearest_neighbours_Å": {"Cu–Cu": 2.52, "Cu–Al": 2.54}, "neighbours": {"Cu1": "10 Cu (8 at 2.52 and 2 at 2.76 Å) and 2 Al at 2.67 Å [cuboctahedron]", "Cu2": "8 Cu at 2.52 to 2.76 Å and 4 Al at 2.54 Å [cuboctahedron]", "Al": "10 Cu (8 at 2.54 and 2 at 2.67 Å) and 2 Al at 2.76 Å [cuboctahedron]"}, "lowest_mixture_of_other_formulas": [{"formula": "Cu10Al3", "space_group": "P6_3/m", "share_of_atoms": 0.75, "formation_energy_eV_per_atom": -0.188, "structure_is_by_analogy": true}, {"formula": "Cu9Al4", "space_group": "P-43m", "share_of_atoms": 0.25, "formation_energy_eV_per_atom": -0.23, "structure_is_from": "the Materials Project"}], "energy_above_that_mixture_meV_per_atom": 51}, "measured": ["Measured on Cu3Al (phase not stated): formation enthalpy -16.8 kcal/mol (298 K).", "Measured on Cu3Al (phase not stated): formation enthalpy -0.182 eV/atom (298 K)."], "structure": {"cell": {"a": 2.763, "b": 3.294, "c": 5.334}, "sites": [["Cu", "1a", 0, 0, 0], ["Cu", "2t", 0.5, 0.5, 0.2447], ["Al", "1c", 0, 0, 0.5]], "relaxed_in": "r²SCAN", "before_relaxation": {"source": "a calculated one from the Alexandria database", "space_group": "P2/m", "cell": {"a": 2.613, "b": 4.111, "c": 4.781, "beta": 99.61}, "sites": [["Cu", "1a", 0, 0, 0], ["Cu", "2n", 0.2461, 0.5, 0.7515], ["Al", "1g", 0.5, 0, 0.5]]}}, "notes_on_the_results": {"notes": ["The crystal's relaxation moved far from the starting structure.", "The crystal's relaxation began in space group P2/m with 4 atoms in the primitive cell, and ended within 0.03 Å of the higher symmetry of space group Pmmm.", "The crystal lies 52 meV per atom above another structure of this formula, one from the Materials Project in space group Pmmn. That structure has a formation energy of −0.199 eV per atom and 12.0 Å³ per atom, and is listed with 8 atoms in its primitive cell. On its own mesh of k-points, that structure's gap is zero in r²SCAN. The Materials Project or the COD lists a sample in that space group.", "No lower state came from starting with parallel spins."]}, "run_times": {"relaxation_and_ground_state": ["The learned potential PET-MAD, first guess at the structure, which DFT may not use (4 atoms): 10 s on 4 vCPUs (Intel Xeon).", "r²SCAN single point, 4 runs (4 atoms): from 4 s (630 k-points, light settings) to 11 s (200 k-points, spin-polarised) on 4 vCPUs, summing to 25 s.", "r²SCAN relaxation, 2 runs (4 atoms): 10 s (756 k-points, 8 steps) and 22 s (784 k-points, 16 steps) on 4 vCPUs (AMD EPYC).", "r²SCAN relaxation (4 atoms, 4,212 k-points, 10 steps): 21 s on 16 vCPUs (AMD EPYC).", "r²SCAN single point with band energies (4 atoms, 900 k-points, bands at 695 k-points): 7 s on 4 vCPUs (AMD EPYC).", "Together these used 11 vCPU-minutes."]}}